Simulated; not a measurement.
{"material": "GaSe-type Ga₂SSe (Se–Ga–Ga–S from the bottom) on GaSe-type Ga₂SSe (S–Ga–Ga–Se from the bottom), antiparallel", "series": ["One layer on GaSe-type Ga₂SSe (S–Ga–Ga–Se from the bottom), antiparallel, on a common lattice: the upper layer changes", "GaSe-type Ga₂SSe (Se–Ga–Ga–S from the bottom) on one layer, antiparallel, on a common lattice: the lower layer changes", "Bilayers of one compound, of GaSe's type, with a centre of inversion: the compound changes"], "method": "Plane-wave PAW DFT in VASP, with static nuclei and a dipole correction, for a free-standing stack. It's relaxed in r²SCAN+rVV10 at 480 eV and 12×12 k-points, and again in each of rev-vdW-DF2, optB86b-vdW and LDA, on that method's own lattice. The lattice is the lone layer's. HSE06-D3(BJ) gives single points on the r²SCAN+rVV10 structures, at 350 eV and 9×9 k-points. Levels are generalised Kohn–Sham ones, on the mesh and the lines of symmetry, or for HSE06 on its mesh and at the main method's edges and valleys. Spin–orbit coupling is left out unless it's named, and starts with spin were tried in r²SCAN+rVV10. Each layer's type of structure is assumed, and it may never have been made in that form. The whole upper layer is shifted along the cell's long diagonal, and at each shift only its mean place in the plane is held. Each stacking keeps its symmetry, which in the hollows is threefold. Barriers and stresses are read from a Fourier series through those energies and slopes. Real bilayers switch by moving their walls, so the barrier gives no coercive field. The FFT grids are set by hand, so that compared runs share them, and VASP warns wherever one is under its accurate size.", "definitions": "In the eclipsed stacking the facing anions lie over each other, and the hollow ones are a third and two thirds of the cell's long diagonal from it. A stacking's letters are its planes' sites from the bottom, with capitals for the anions and a space between layers. Two layers are parallel if the sites run the same way from the first plane of each to its second. The binding energy is against the layers alone on the same lattice, per area of one interface, and a spacing is between the facing planes of atoms.", "known_errors": ["Against measurements, r²SCAN+rVV10's mean absolute error, as a share of their mean, is 16% for the steps of BN's and four dichalcogenides' parallel stacks of 2 to 6 layers (chiefly Wang et al., arXiv:2108.07659, and Cao et al., arXiv:2407.20303; 14 values, mostly too low; 18% in changes between like cases, with 13 of 16 the right way; mark met); 2.8% for a BN bilayer's steps up to 1.7 GPa (arXiv:2609.30491; 5 values, mostly too high; 13% in changes between like cases, with 10 of 10 the right way; mark met); 6% for the splittings at K between the layers of WSe₂ (2 values; 36% in changes between like cases, with 1 of 1 the right way; mark met); 7% for bilayers' shear modes (10 values, mostly too low; 29% in changes between like cases, with 4 of 4 the right way; mark met); 6% for their breathing modes (7 values, mostly too low; 48% in changes between like cases, with 5 of 5 the right way; mark met); 51% for a shear wall's width in WS₂ (Weston et al., arXiv:1911.12664, who don't define it; 1 value, too high; mark missed); 0.3% for hexagonal layers' lattice constants, against their bulk crystals' (11 values, mostly too high; 2.2% in changes between like cases, with 53 of 53 the right way; mark met); 1.6% for the distances between layers' middles, against their bulk crystals' (13 values, mostly too high; 3.4% in changes between like cases, with 67 of 67 the right way; mark met). The marks are our own, and were set beforehand.", "Barriers and binding energies weren't checked against measurements. In an early sample of these bilayers, the bridge's energy differs from the RPA's by 6% (40 cases, and 30% at worst) in r²SCAN+rVV10, and by 77% (40 cases, mostly above, and 124% at worst) in HSE06-D3(BJ). Neither the RPA nor HSE06-D3(BJ) has its own spacings, on which that energy depends steeply.", "The LDA has no long-range dispersion. Its binding energies in an early sample of bilayers differ from r²SCAN+rVV10's by 34% (144 cases, mostly below, and 50% at worst).", "In an early sample, Quantum ESPRESSO differs from VASP by 7% (47 cases, mostly below, and at worst −9.9 against +1.9 mV) in the step, and 11% (56 cases, mostly below, and 18% at worst) in the bridge's energy. Each such percentage is the sum of the differences' sizes over the sum of the values'. A later case can differ by more than the sample's worst.", "A Janus layer's own step differs between the codes through Quantum ESPRESSO's potentials, which were made for PBE. In one MoSSe layer its step is 11% under VASP's with PseudoDojo's and 5% over with SG15's, while harder potentials move VASP's by under 2%.", "Band edges and gaps weren't checked against measurements. These methods' gaps, HSE06's included, are usually under a free layer's quasiparticle gap."], "layers_from_the_bottom": [{"layer": "GaSe-type Ga₂SSe (S–Ga–Ga–Se from the bottom)", "structure": "of GaSe's type", "r²SCAN+rVV10": {"own_lattice_constant_A": 3.664, "strain_percent": 0.0, "size_of_its_own_step_V": 0.216}}, {"layer": "GaSe-type Ga₂SSe (Se–Ga–Ga–S from the bottom)", "structure": "of GaSe's type", "r²SCAN+rVV10": {"own_lattice_constant_A": 3.664, "strain_percent": 0.0, "size_of_its_own_step_V": 0.216}}], "symmetry": "The pair has a centre of inversion at every shift, so no stacking has a dipole, and it isn't a sliding ferroelectric.", "lattice_constant_A": {"r²SCAN+rVV10": 3.664, "rev-vdW-DF2": 3.693, "optB86b-vdW": 3.684, "LDA": 3.62}, "binding_energy_in_the_lower_hollow_meV_per_A2": {"r²SCAN+rVV10": 15.26, "LDA": 8.94}, "stackings": {"first hollow": {"sites": "AbbA BaaB", "spacing_A": {"r²SCAN+rVV10": 3.348, "rev-vdW-DF2": 3.264, "optB86b-vdW": 3.264, "LDA": 3.157}, "upward_force_left_on_the_upper_layer_eV_per_A_per_cell": {"HSE06-D3(BJ)": -0.085}, "shear_mode_of_rigid_layers_per_cm": {"r²SCAN+rVV10": 13.5, "optB86b-vdW": 13.7, "LDA": 14.4}, "breathing_mode_of_rigid_layers_per_cm": {"r²SCAN+rVV10": 27.0, "rev-vdW-DF2": 27.7, "optB86b-vdW": 27.8, "LDA": 28.0}, "gap_eV": {"r²SCAN+rVV10": 2.213, "rev-vdW-DF2": 1.627, "rev-vdW-DF2 with spin–orbit coupling": 1.613, "optB86b-vdW": 1.715, "LDA": 1.784, "HSE06": 2.649}, "valence_and_conduction_edges_against_the_vacuum_above_eV": {"r²SCAN+rVV10": [-6.073, -3.86], "rev-vdW-DF2": [-6.035, -4.408], "rev-vdW-DF2 with spin–orbit coupling": [-6.02, -4.407], "optB86b-vdW": [-6.006, -4.291], "LDA": [-5.947, -4.163], "HSE06": [-6.343, -3.694]}, "their_places": {"r²SCAN+rVV10": ["0.17 of the way from Γ to K, with 50% and 50% on the layers from the bottom", "M, with 50% and 50% on the layers from the bottom"], "rev-vdW-DF2 with spin–orbit coupling": ["0.17 of the way from Γ to K, with 50% and 50% on the layers from the bottom", "Γ, with 50% and 50% on the layers from the bottom"], "HSE06": ["0.17 of the way from Γ to K, with 50% and 50% on the layers from the bottom", "M, with 50% and 50% on the layers from the bottom"]}}, "second hollow": {"sites": "AbbA CbbC", "energy_over_the_first_hollow_meV_per_cell": {"r²SCAN+rVV10": 5.11, "LDA": 6.55, "HSE06-D3(BJ)": 2.18}, "spacing_A": {"r²SCAN+rVV10": 3.347, "rev-vdW-DF2": 3.238, "optB86b-vdW": 3.243, "LDA": 3.144}, "upward_force_left_on_the_upper_layer_eV_per_A_per_cell": {"HSE06-D3(BJ)": -0.086}, "shear_mode_of_rigid_layers_per_cm": {"r²SCAN+rVV10": 12.8, "optB86b-vdW": 13.7, "LDA": 13.7}, "breathing_mode_of_rigid_layers_per_cm": {"r²SCAN+rVV10": 25.3, "rev-vdW-DF2": 25.9, "optB86b-vdW": 26.1, "LDA": 25.0}, "gap_eV": {"r²SCAN+rVV10": 2.192, "rev-vdW-DF2": 1.61, "rev-vdW-DF2 with spin–orbit coupling": 1.598, "optB86b-vdW": 1.7, "LDA": 1.741, "HSE06": 2.658}, "valence_and_conduction_edges_against_the_vacuum_above_eV": {"r²SCAN+rVV10": [-6.066, -3.874], "rev-vdW-DF2": [-6.017, -4.407], "rev-vdW-DF2 with spin–orbit coupling": [-6.004, -4.406], "optB86b-vdW": [-5.99, -4.29], "LDA": [-5.93, -4.189], "HSE06": [-6.336, -3.678]}, "their_places": {"r²SCAN+rVV10": ["0.17 of the way from Γ to K, with 50% and 50% on the layers from the bottom", "M, with 50% and 50% on the layers from the bottom"], "rev-vdW-DF2 with spin–orbit coupling": ["0.21 of the way from Γ to K, with 50% and 50% on the layers from the bottom", "Γ, with 50% and 50% on the layers from the bottom"], "HSE06": ["0.17 of the way from Γ to K, with 50% and 50% on the layers from the bottom", "M, with 50% and 50% on the layers from the bottom"]}}, "bridge": {"sites": "midway between the hollows", "energy_over_the_first_hollow_meV_per_cell": {"r²SCAN+rVV10": 14.31, "LDA": 15.03, "HSE06-D3(BJ)": 18.62}, "spacing_A": {"r²SCAN+rVV10": 3.438, "LDA": 3.273}, "upward_force_left_on_the_upper_layer_eV_per_A_per_cell": {"HSE06-D3(BJ)": -0.081}}, "eclipsed": {"sites": "AbbA AccA", "energy_over_the_first_hollow_meV_per_cell": {"r²SCAN+rVV10": 62.01, "LDA": 52.68, "HSE06-D3(BJ)": 96.96}, "spacing_A": {"r²SCAN+rVV10": 3.941, "rev-vdW-DF2": 3.843, "optB86b-vdW": 3.834, "LDA": 3.815}, "upward_force_left_on_the_upper_layer_eV_per_A_per_cell": {"HSE06-D3(BJ)": -0.078}}}, "sliding_between_the_hollows": {"methods_agree_on_the_lower_hollow": "yes", "barrier_from_the_lower_hollow_meV_per_cell": {"r²SCAN+rVV10": 14.61, "LDA": 15.4}, "barrier_from_the_lower_hollow_meV_per_A2": {"r²SCAN+rVV10": 1.257, "LDA": 1.357}, "barrier_from_the_higher_hollow_meV_per_cell": {"r²SCAN+rVV10": 9.5, "LDA": 8.85}, "largest_shear_stress_out_of_the_lower_hollow_MPa": {"r²SCAN+rVV10": 254.0, "LDA": 290.0}}, "r²SCAN+rVV10_along_the_long_diagonal": {"shift_from_the_eclipsed_stacking_A": [0.0, 1.058, 2.115, 2.644, 3.173, 3.702, 4.231, 5.289], "energy_meV_per_cell": [62.01, 38.13, 0.0, 7.29, 14.31, 11.02, 5.11, 39.51], "spacing_A": [3.941, 3.681, 3.348, 3.403, 3.438, 3.412, 3.347, 3.689]}, "r²SCAN+rVV10_structure_in_the_first_hollow": {"cell_A": [[3.1732, -1.8321, 0.0], [3.1732, 1.8321, 0.0], [0.0, 0.0, 27.0]], "fractional_positions": {"S": "0.0000 0.0000 0.2649; 0.3333 0.3333 0.7351", "Ga": "0.3333 0.3333 0.3033; 0.3333 0.3333 0.3935; 0.0000 0.0000 0.6065; 0.0000 0.0000 0.6967", "Se": "0.0000 0.0000 0.4380; 0.3333 0.3333 0.5620"}}, "run_times": ["r²SCAN+rVV10 relaxation in VASP, 3 runs (4 atoms): 152 to 804 s each on 8 vCPUs (AMD EPYC, Intel Xeon).", "r²SCAN+rVV10 relaxation in VASP, 3 runs (8 atoms): 625 to 892 s each on 16 vCPUs (AMD EPYC).", "r²SCAN+rVV10 relaxation in VASP, 6 runs (8 atoms): 577 to 1,274 s each on 32 vCPUs (AMD EPYC, Intel Xeon).", "r²SCAN+rVV10 single point and bands in VASP, 2 runs (8 atoms): 254 to 282 s each on 32 vCPUs (AMD EPYC, Intel Xeon).", "r²SCAN+rVV10 single points in VASP, 2 runs (8 atoms): 723 to 726 s each on 16 vCPUs (AMD EPYC).", "rev-vdW-DF2 relaxation in VASP, 5 runs (4 to 8 atoms): 105 to 386 s each on 8 vCPUs (AMD EPYC, Intel Xeon).", "rev-vdW-DF2 relaxation in VASP, 5 runs (8 atoms): 318 to 703 s each on 16 vCPUs (AMD EPYC, Intel Xeon).", "rev-vdW-DF2 single point and bands in VASP, 2 runs (8 atoms): 169 to 179 s each on 16 vCPUs (AMD EPYC).", "rev-vdW-DF2 single point and bands with spin–orbit coupling in VASP, 2 runs (8 atoms): 460 to 576 s each on 32 vCPUs (AMD EPYC, Intel Xeon).", "rev-vdW-DF2 single points in VASP, 2 runs (8 atoms): 1,010 to 1,015 s each on 8 vCPUs (AMD EPYC).", "optB86b-vdW relaxation in VASP, 5 runs (4 to 8 atoms): 99 to 661 s each on 8 vCPUs (AMD EPYC, Intel Xeon).", "optB86b-vdW relaxation in VASP, 5 runs (8 atoms): 257 to 575 s each on 16 vCPUs (AMD EPYC).", "optB86b-vdW single point and bands in VASP, 2 runs (8 atoms): 145 to 148 s each on 16 vCPUs (AMD EPYC).", "optB86b-vdW single points in VASP, 2 runs (8 atoms): 721 to 767 s each on 8 vCPUs (AMD EPYC, Intel Xeon).", "LDA relaxation in VASP, 5 runs (4 to 8 atoms): 103 to 309 s each on 8 vCPUs (AMD EPYC, Intel Xeon).", "LDA relaxation in VASP, 5 runs (8 atoms): 202 to 591 s each on 16 vCPUs (AMD EPYC).", "LDA single point and bands in VASP, 2 runs (8 atoms): 141 to 151 s each on 16 vCPUs (AMD EPYC).", "LDA single points in VASP, 2 runs (8 atoms): 456 to 569 s each on 8 vCPUs (AMD EPYC, Intel Xeon).", "HSE06-D3(BJ) single point in VASP, 4 runs (8 atoms): 1,221 to 2,859 s each on 32 vCPUs (AMD EPYC).", "r²SCAN+rVV10 single points with spin in VASP, 2 runs (8 atoms): 1,307 to 1,590 s each on 16 vCPUs (AMD EPYC, Intel Xeon).", "r²SCAN+rVV10 single points of the layers, together and alone, in VASP, 2 runs (8 atoms): 369 to 411 s each on 16 vCPUs (AMD EPYC)."]}